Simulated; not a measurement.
{"formula": "RbZn(SO4)Cl", "space_group": "P2_1/c", "property": "orbital make-up of the electronic states", "method": {"name": "r²SCAN, with Löwdin's projections of the states", "program": "our DFT code", "known_error": "In our tests on 61 crystals, our DFT code and VASP agreed within 0.05 eV on a centre and 1 point on a share nine times in ten, but another choice of orbitals often changes a share by 10 to 60% of itself, and typically moves a centre by 0.1 eV, or by 0.3 for an early metal's d and 0.7 for a metal's p."}, "notes": ["Our DFT code projects the states on free atoms' orbitals, made orthogonal by Löwdin's method, and our own script averages over energy, so counts and shares are approximate.", "A shell's centre is the mean energy of the middle 80% of its filled states, over all its element's atoms, and its marks are the means around their 10% and 90% points. Its count includes its share of the bonds, so a formally empty shell has one too.", "What a shell has below the lowest energy that is counted, as in the 2s bands of N, O and F, is left out, so its count can be short.", "In our tests against measurement (in arXiv:1505.05245 and arXiv:2007.11150), r²SCAN put the d states of Zn and Cd 1.6 to 3.2 eV too high.", "Energies are from the valence-band top, and states are counted down to −12 eV, or −17 for Rb 4p and Zn 3d. A shell may have gaps between its marks, so its centre is a mean and needn't be a level. Weight in a distant band can pull a mark far out, and the centre too.", "The shares of the highest filled and the lowest empty state are means over any states that are degenerate with them. Those within 0.3 eV can differ, since a flatter band nearby can outweigh that state.", "These states are calculated without spin–orbit coupling, which would split Rb 4p.", "The remaining notes are on the crystal's structure and ground state.", "The gap in r²SCAN is typically 20 to 30% too narrow, by our tests."], "caution": "Some of these results are doubtful; see the notes after them.", "structure": {"cell": {"a": 7.265, "b": 9.65, "c": 8.388, "beta": 95.95}, "sites": [["Rb", "4e", 0.138, 0.0783, 0.3033], ["Zn", "4e", 0.4058, 0.696, 0.457], ["S", "4e", 0.3974, 0.0712, 0.7347], ["Cl", "4e", 0.1252, 0.6835, 0.5289], ["O", "4e", 0.2147, 0.0575, 0.6496], ["O", "4e", 0.3888, 0.1683, 0.8729], ["O", "4e", 0.4757, 0.5641, 0.2955], ["O", "4e", 0.465, 0.6234, 0.8712]], "relaxed_in": "r²SCAN", "starting_structure": "a measured one from the Crystallography Open Database"}, "values": {"filled_shells": {"Rb 4p": {"electrons_per_atom": 6.0, "centre_eV": -7.91, "lower_mark_eV": -8.0, "upper_mark_eV": -7.7}, "Zn 3d": {"electrons_per_atom": 10.0, "centre_eV": -4.08, "lower_mark_eV": -5.1, "upper_mark_eV": -2.1}, "S 3p": {"electrons_per_atom": 1.2, "centre_eV": -5.98, "lower_mark_eV": -7.2, "upper_mark_eV": -3.1}, "Cl 3p": {"electrons_per_atom": 5.7, "centre_eV": -0.76, "lower_mark_eV": -2.8, "upper_mark_eV": -0.2}, "O 2p": {"electrons_per_atom": 5.0, "centre_eV": -2.76, "lower_mark_eV": -7.1, "upper_mark_eV": -0.2}}, "shares_within_0.3_eV_of_the_valence_band_top_percent": {"O 2p": 68, "Cl 3p": 26, "Zn 3d": 5, "the rest": 1}, "shares_within_0.3_eV_of_the_conduction_band_bottom_percent": {"Cl 3p": 4, "O 2p": 4, "the rest": 92}, "shares_of_the_highest_filled_state_percent": {"O 2p": 75, "Cl 3p": 17, "Zn 3d": 6, "the rest": 1}, "shares_of_the_lowest_empty_state_percent": {"Cl 3p": 3, "O 2p": 3, "the rest": 94}}, "ground_state": {"method": "r²SCAN", "program": "our DFT code", "energy_above_hull_meV_per_atom": 0, "magnetic_order": "none"}, "notes_on_the_results": {"notes": ["The highest energy at which Rb 4p holds most of the states is −7.81 eV, and the next band begins 0.50 eV above that.", "The rest of the states lies in shells that aren't named, such as most elements' outer s, or in no orbital, as between the atoms. At the conduction-band bottom it is so large that the named shells are a poor description. Most metals' empty p shells aren't projected on, so their neighbours' counts and shares take in part of that weight."]}, "run_times": {"this_property": ["Our DFT code, r²SCAN single point with density of states (32 atoms, 36 k-points, 336-point k-mesh for the density of states): 81 s on 16 vCPUs (AMD EPYC)."]}}